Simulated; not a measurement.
{"formula": "Cs3SnGe2Cl9", "space_group": "P-3m1", "property": "orbital make-up of the electronic states", "method": {"name": "r²SCAN+rVV10, with Löwdin's projections of the states", "program": "our DFT code", "known_error": "In our tests on 61 crystals, our DFT code and VASP agreed within 0.05 eV on a centre and 1 point on a share nine times in ten, but another choice of orbitals often changes a share by 10 to 60% of itself, and typically moves a centre by 0.1 eV, or by 0.3 for an early metal's d and 0.7 for a metal's p."}, "notes": ["Our DFT code projects the states on free atoms' orbitals, made orthogonal by Löwdin's method, and our own script averages over energy, so counts and shares are approximate.", "A shell's centre is the mean energy of the middle 80% of its filled states, over all its element's atoms, and its marks are the means around their 10% and 90% points. Its count includes its share of the bonds, so a formally empty shell has one too.", "Energies are from the valence-band top, and states are counted down to −17 eV. A shell may have gaps between its marks, so its centre is a mean and needn't be a level. Weight in a distant band can pull a mark far out, and the centre too.", "The shares of the highest filled and the lowest empty state are means over any states that are degenerate with them. Those within 0.3 eV can differ, since a flatter band nearby can outweigh that state.", "The rest of the states lies in shells that aren't named, such as most elements' outer s, or in no orbital, as between the atoms. Most metals' empty p shells aren't projected on, so their neighbours' counts and shares take in part of that weight.", "The empty d shell of Cs isn't projected on, so the other atoms' shares take in part of that weight.", "These states are calculated without spin–orbit coupling, which would split Cs 5p and Sn 5p.", "The remaining notes are on the crystal's structure and ground state.", "With spin–orbit coupling a gap in r²SCAN+rVV10 is usually too narrow, so it needn't be nearer the real one than the gap without."], "caution": "Some of these results are doubtful; see the notes after them.", "values": {"filled_shells": {"Cs 5p": {"electrons_per_atom": 6.0, "centre_eV": -9.06, "lower_mark_eV": -9.1, "upper_mark_eV": -9.0}, "Sn 5s": {"electrons_per_atom": 1.9, "centre_eV": -6.12, "lower_mark_eV": -9.9, "upper_mark_eV": -1.6}, "Sn 5p": {"electrons_per_atom": 1.4, "centre_eV": null, "lower_mark_eV": null, "upper_mark_eV": -3.1}, "Ge 4s": {"electrons_per_atom": 1.9, "centre_eV": -7.4, "lower_mark_eV": -10.5, "upper_mark_eV": -2.0}, "Ge 4p": {"electrons_per_atom": 1.6, "centre_eV": null, "lower_mark_eV": null, "upper_mark_eV": -2.9}, "Cl 3p": {"electrons_per_atom": 5.5, "centre_eV": -4.27, "lower_mark_eV": -6.4, "upper_mark_eV": -3.3}}, "shares_within_0.3_eV_of_the_valence_band_top_percent": {"Cl 3p": 50, "Ge 4s": 24, "Sn 5s": 15, "Ge 4p": 6, "Sn 5p": 3, "the rest": 2}, "shares_within_0.3_eV_of_the_conduction_band_bottom_percent": {"Ge 4p": 54, "Sn 5p": 28, "Cl 3p": 3, "the rest": 15}, "shares_of_the_highest_filled_state_percent": {"Cl 3p": 57, "Ge 4s": 27, "Sn 5s": 16}, "shares_of_the_lowest_empty_state_percent": {"Ge 4p": 56, "Sn 5p": 29, "the rest": 15}}, "structure": {"cell": {"a": 7.529, "c": 9.227}, "sites": [["Cs", "1a", 0, 0, 0], ["Cs", "2d", "1/3", "2/3", 0.3285], ["Sn", "1b", 0, 0, 0.5], ["Ge", "2d", "1/3", "2/3", 0.8398], ["Cl", "3e", 0.5, 0, 0], ["Cl", "6i", 0.1718, 0.8282, 0.6735]], "relaxed_in": "r²SCAN+rVV10", "starting_structure": "a calculated one from the Alexandria database"}, "ground_state": {"method": "r²SCAN+rVV10", "program": "our DFT code", "energy_above_hull_meV_per_atom": 43, "magnetic_order": "none"}, "notes_on_the_results": {"notes": ["Part of Sn 5p lies far down, among the s bands, which pull its lower mark down to −16.7 eV, and can pull its centre too, which comes out at −7.16 eV, so neither is given as a value.", "Part of Ge 4p lies far down, among the s bands, which pull its lower mark down to −16.6 eV, and can pull its centre too, which comes out at −7.16 eV, so neither is given as a value.", "The highest energy at which Cs 5p holds most of the states is −8.96 eV, with no empty range between that and the next filled states.", "At the valence-band top the band is so light that few k-points lie near it, so the shares within 0.3 eV of it may be off by 10 points.", "The remaining notes are on the crystal's structure and ground state.", "At its size, the gap in r²SCAN+rVV10 is typically 20 to 40% too narrow, by our tests, and can be under half the real one."]}, "run_times": {"this_property": ["Our DFT code, r²SCAN+rVV10 single point with density of states (15 atoms, 100 k-points, 486-point k-mesh for the density of states): 32 s on 16 vCPUs (Intel Xeon)."]}}